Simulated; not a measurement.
{"formula": "BaMg(SeO4)2", "space_group": "R-3", "property": "electronic permittivity and Born charges", "method": {"name": "HSE06 perturbation theory, with the ions held, on the structure from r²SCAN", "program": "dft", "known_error": "In our tests of HSE06 on 19 crystals without moments, the electronic permittivity was typically 2% from the measured one, and at worst 35% too low."}, "notes": ["The indices and the reflectance, at normal incidence, hold well below the gap and above the vibrations, and the polarisability is by Clausius and Mossotti's relation. A single permittivity is a mean over directions, and the single index and the reflectance follow from the mean electronic permittivity. The principal indices are listed lowest first, and the birefringence is their spread.", "Tensors have x along a and y in the plane of a and b, and a Born tensor is that of the atom at its site's listed position, with a row for each direction of the field. An element's sites are numbered in the structure's order.", "The structure's stability wasn't tested in HSE06.", "The remaining notes are on the crystal's structure and ground state.", "The gap in r²SCAN is typically 20 to 30% too narrow, by our tests."], "structure": {"cell": {"a": 5.044, "c": 22.519}, "sites": [["Ba", "3a", 0, 0, 0], ["Mg", "3b", 0, 0, 0.5], ["Se", "6c", 0, 0, 0.2417], ["O", "6c", 0, 0, 0.3151], ["O", "18f", 0.0129, 0.3612, 0.8882]], "relaxed_in": "r²SCAN", "starting_structure": "a calculated one from the Alexandria database"}, "values": {"electronic_permittivity": 2.82, "refractive_index": 1.68, "principal_refractive_indices": [1.651, 1.695, 1.695], "birefringence": 0.044, "reflectance_below_the_gap": 0.064, "electronic_polarisability_Å3_per_formula_unit": 14.9, "electronic_permittivity_tensor": [[2.87, 0, 0], [0, 2.87, 0], [0, 0, 2.73]], "born_charges_e": [{"site": "Ba", "mean": 2.65, "tensor": [[2.79, 0.09, 0], [-0.09, 2.79, 0], [0, 0, 2.35]]}, {"site": "Mg", "mean": 2.45, "tensor": [[2.41, -0.48, 0], [0.48, 2.41, 0], [0, 0, 2.53]]}, {"site": "Se", "mean": 3.29, "tensor": [[3.31, 0.07, 0], [-0.07, 3.31, 0], [0, 0, 3.27]]}, {"site": "O1", "mean": -1.45, "tensor": [[-1.31, 0.01, 0], [-0.01, -1.31, 0], [0, 0, -1.72]]}, {"site": "O2", "mean": -1.46, "tensor": [[-1.47, -0.32, -0.33], [-0.39, -1.6, -0.15], [-0.33, -0.17, -1.33]]}]}, "ground_state": {"method": "r²SCAN", "program": "dft", "energy_above_hull_meV_per_atom": 18, "magnetic_order": "none"}, "run_times": {"this_property": ["HSE06 single point (12 atoms, 25 k-points): 14 s on 16 vCPUs (Intel Xeon).", "HSE06 DFPT permittivity and Born charges with their ground state (12 atoms, 25 k-points, further k-points of its own for the field's response): 57 s on 16 vCPUs (Intel Xeon).", "Together these used 19 vCPU-minutes."]}}